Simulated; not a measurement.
{"subject": "A step of wet etching: the Si–Si bond of Si(SiH₃)F₂–SiH₃, attacked in water by HF with H₃O⁺, with 3 further water molecules", "context": "The cluster is a free molecule that stands for one site of silicon, with no lattice to hold it. The etchant is met in acidified HF. Clusters and etchants are crossed systematically, so this needn't be a workable etch, and one step's rate isn't a film's etch rate.", "cluster_smiles": "F[Si:1](F)([SiH3])[SiH3:2]", "etchant_smiles": "[FH:3].[OH3+]", "numbered_atoms": "1 is the centre, 2 leaves it, and 3 or an atom like it attacks. Protons on N, O, S and halogens are free to move, so the names are of the starting forms.", "total_charge": 1, "method": {"search": "A learned potential (OrbMol-v2), with a correction for the solvent that we fitted to DFT, searched at random for the complexes, intermediates and saddles, with protons passing directly or by way of the other molecules. It kept only paths on which the named etchant breaks the named bond, though a water may bind the centre too, and which leave the cluster's other bonds whole. So an attack by another of the molecules, on another bond or on a capping group may be faster. Most of that search ran on a quicker network that we taught to copy the potential, which then refined the lowest. All structures are closed shells, so no path by way of radicals, or of the solid's own electrons and holes, was searched.", "structures_and_vibrations": "B3LYP-D4 in PySCF, in a C-PCM continuum of water with SMD's radii (but at least 2 Å for metals), then converged the lowest candidates, followed each saddle downhill to both its ends by relaxations in short steps, and gave the vibrations, by differences of its forces. Its basis is def2-SVP on H to F, and def2-TZVP on heavier atoms without the main groups' f functions, with diffuse functions on N, chalcogens and halogens. Every structure, vibration and energy here is from DFT or beyond. ", "energies": "Final energies are single points by PySCF, in the def2-TZVPD basis with density fitting, in SMD's continuum of water at 25 °C, with SMD18's radii for Br and I and at least 2 Å for each metal. Elements past Kr have def2's scalar-relativistic core potentials, and there is no other relativity, no spin–orbit coupling and no counterpoise correction. The second continuum is C-PCM, with 1.2 times the van der Waals radii (1.32 Å for H, and at least 2.4 Å for metals) and no surface tensions. The values in a vacuum are on the same structures. There most ions with two or more negative charges don't bind their last electrons, which only the basis holds in. CCSD(T) is a composite estimate of its basis limit in a vacuum, with ωB97M-V's solvation energy added: Hartree–Fock in quadruple zeta, MP2's correlation extrapolated from triple and quadruple zeta (both by PySCF), and Psi4's DLPNO-CCSD(T) less its local MP2 in triple zeta, with its normal cut-offs, but for a tight one on pairs and looser ones on triples. The bases are jun-cc-pV(n+d)Z for H, B to F and Al to Cl, cc-pwCVnZ for the d block, and aug-cc-pwCVnZ less its highest diffuse shell for the heavier p block, with core potentials from Cu on. The d block's outer cores and the heavier p block's d shells are correlated, and other cores are frozen. On 14 small reactions of ours, the local approximation was 0.014 eV (0.6% of their mean size) from canonical CCSD(T) on average, and at most 0.04 eV (3%), and bound every complex a little too weakly.", "charges_and_bond_orders": "Charges, Wiberg's bond orders (both in intrinsic atomic orbitals) and frontier levels are ωB97M-V's in SMD. Atoms are numbered by their lines in that point's own structure, and angles are in degrees.", "free_energies": "A free energy adds to each method's energy the zero-point and thermal terms of a rigid rotor and harmonic oscillator, with Grimme's free-rotor entropy for soft modes, at 1 mol/L. Each state is the lowest arrangement that was found for it, with no symmetry number or entropy of conformers, so values are for one bond. Changes of conformer and of hydrogen bonds, the moves of protons away from an intermediate's centre or within the reactants' and products' complexes, and a metal's uptake of water are all taken to be fast.", "barriers_and_rates": "The barrier is the largest rise in free energy along the path, from the separate reactants, their complex, or any intermediate that is reached before that rise's top. B3LYP-D4, with estimated thermal terms, judges which minima off the path are so reached. But where such a minimum seemed deep enough to raise the barrier, and its way in lay within about 30 kJ/mol of that top, ωB97M-V at 25 °C settles it for all methods. Every method's barrier is along the path that is lowest by ωB97M-V, which needn't be its own lowest. Rates are Eyring's, with no tunnelling or recrossing. The continuum is that of pure water at 25 °C at every temperature, which is a rough stand-in for a hot or concentrated bath, and its own entropy is counted in the energy. Bringing molecules together costs a gas's entropy here, so a barrier from the separate reactants probably grows too fast with temperature, by roughly 15 kJ/mol in 100 K, and these rates give no reliable activation energy."}, "known_errors": "These calculations missed their check against measurements, in every method. On 31 measured rates of molecules in water, ωB97M-V's barriers are 13 kJ/mol (17%) off on average, which is over a hundredfold in rate. It orders 49 of 53 clearly different pairs of molecules' rates rightly, but its differences are about as far off as the measured ones are large. Against 19 etch rates of Si, Ge and their compounds, each taken as one site's barrier, it's 27 kJ/mol (30%) off, and orders only 16 of 21 clear pairs rightly, so it doesn't predict selectivities. Its 22 activation energies are 30 kJ/mol (51%) too low on average. No molecule tested an oxidation, fluoride's attack on Si, or any bond of Si or Ge but Si–O, and nothing tested HfO₂, ZrO₂, a low-k film or any III–V compound but AlN. For Si–Si and Si–H bonds, ωB97M-V's barriers are 4 kJ/mol (5%) off on average against five etch rates of silicon, in baths with no oxidant. In our own tests, three new searches in place of the one, with an earlier and less thorough way of following them up, moved 102 barriers by 4 kJ/mol (6%) on average, 13 of them by over 10, and by at most 26. Converging and vibrating the structures again in a triple-zeta basis on every atom moved 21 smaller cases' barriers by 1.2 kJ/mol (1.4%) on average, and by at most 4. The forces leave out the grid's response. Adding it, on a finer grid, moved 34 structures' free energies by 0.3 kJ/mol on average (0.4% of a typical barrier), and by at most 3.", "separate_reactants": {"about": "The zero of every level is the cluster alone at 1 mol/L, and the etchant together with its waters at 1 mol/L, each in the continuum. That leaves out the coming together of HF and H₃O⁺ from a dilute bath, whose free energy is +21 kJ/mol by ωB97M-V at 1 mol/L, from three waters round each.", "cluster": {"centre": "Si2", "centre's_charge": 1.17, "centre's_neighbours": [{"atoms": "Si2–Si5", "group": "SiH₃, which leaves", "length_ang": 2.356, "bond_order": 0.94, "charge": 0.35}, {"atoms": "Si2–F1", "group": "F", "length_ang": 1.63, "bond_order": 0.62, "charge": -0.58, "hydrogen_bonds_accepted": 0, "angle_from_the_leaving_atom": 108}, {"atoms": "Si2–F3", "group": "F", "length_ang": 1.63, "bond_order": 0.62, "charge": -0.58, "hydrogen_bonds_accepted": 0, "angle_from_the_leaving_atom": 108}, {"atoms": "Si2–Si4", "group": "SiH₃", "length_ang": 2.356, "bond_order": 0.94, "charge": 0.35, "angle_from_the_leaving_atom": 120}], "highest_filled_eV": -9.652, "lowest_empty_eV": 0.825}, "etchant_with_its_waters": {"molecules": "HF + H₃O⁺ + 3 H₂O", "highest_filled_eV": -12.274, "imaginary_modes_counted_as_real_per_cm": ["30i"]}}, "mechanism": "associative: the centre takes a new group, and the bond breaks afterwards", "lowest_path_found": [{"point": "the reactants' complex", "molecules": "Si₃H₆F₂ + HF + H₃O⁺ + 3 H₂O", "free_energy_at_25_C_kJ_per_mol": {"ωB97M-V": 26.0, "PBE0-D3(BJ)": 30.0, "r²SCAN-D4": 25.8, "LC-ωPBE-D3(BJ)": 28.0, "CCSD(T)": 33.4, "ωB97M-V in C-PCM": 36.9}, "energy_without_thermal_terms_by_ωB97M-V_kJ_per_mol": -30.5, "centre": "Si2", "centre's_charge": 1.16, "centre's_neighbours": [{"atoms": "Si2–Si5", "group": "SiH₃, which leaves", "length_ang": 2.354, "bond_order": 0.94, "charge": 0.36}, {"atoms": "Si2–F1", "group": "F", "length_ang": 1.641, "bond_order": 0.6, "charge": -0.6, "hydrogen_bonds_accepted": 0, "angle_from_the_leaving_atom": 106}, {"atoms": "Si2–F3", "group": "F", "length_ang": 1.632, "bond_order": 0.62, "charge": -0.59, "hydrogen_bonds_accepted": 0, "angle_from_the_leaving_atom": 110}, {"atoms": "Si2–Si4", "group": "SiH₃", "length_ang": 2.356, "bond_order": 0.94, "charge": 0.35, "angle_from_the_leaving_atom": 122}]}, {"point": "saddle 1", "what": "Between the two ends of its descents, Si2–F6 forms and H25 moves from F6 to O10.", "unstable_mode_per_cm": "153i", "that_mode_mostly_changes": ["Si2–F6", "F6–H25", "O10–H25"], "free_energy_at_25_C_kJ_per_mol": {"ωB97M-V": 41.7, "PBE0-D3(BJ)": 49.9, "r²SCAN-D4": 46.0, "LC-ωPBE-D3(BJ)": 48.0, "CCSD(T)": 52.9, "ωB97M-V in C-PCM": 61.2}, "energy_without_thermal_terms_by_ωB97M-V_kJ_per_mol": -24.8, "centre": "Si2", "centre's_charge": 1.15, "centre's_neighbours": [{"atoms": "Si2–Si5", "group": "SiH₃, which leaves", "length_ang": 2.343, "bond_order": 0.94, "charge": 0.36}, {"atoms": "Si2–F1", "group": "F", "length_ang": 1.65, "bond_order": 0.59, "charge": -0.57, "hydrogen_bonds_accepted": 1, "angle_from_the_leaving_atom": 112}, {"atoms": "Si2–F3", "group": "F", "length_ang": 1.664, "bond_order": 0.56, "charge": -0.62, "hydrogen_bonds_accepted": 0, "angle_from_the_leaving_atom": 103}, {"atoms": "Si2–Si4", "group": "SiH₃", "length_ang": 2.343, "bond_order": 0.94, "charge": 0.37, "angle_from_the_leaving_atom": 125}, {"atoms": "Si2–F6", "group": "F", "length_ang": 2.28, "bond_order": 0.17, "charge": -0.61, "hydrogen_bonds_accepted": 1, "angle_from_the_leaving_atom": 78}], "other_changing_bonds": [{"atoms": "F6–H25", "length_ang": 1.216, "bond_order": 0.34}, {"atoms": "O10–H25", "length_ang": 1.14, "bond_order": 0.48}]}, {"point": "intermediate 1", "what": "an adduct", "molecules": "Si₃H₆F₃⁻ + 2 H₃O⁺ + 2 H₂O", "free_energy_at_25_C_kJ_per_mol": {"ωB97M-V": 39.6, "PBE0-D3(BJ)": 48.0, "r²SCAN-D4": 41.9, "LC-ωPBE-D3(BJ)": 45.0, "CCSD(T)": 50.8, "ωB97M-V in C-PCM": 62.9}, "energy_without_thermal_terms_by_ωB97M-V_kJ_per_mol": -31.9, "centre": "Si2", "centre's_charge": 1.16, "centre's_neighbours": [{"atoms": "Si2–Si5", "group": "SiH₃, which leaves", "length_ang": 2.354, "bond_order": 0.93, "charge": 0.32}, {"atoms": "Si2–F1", "group": "F", "length_ang": 1.779, "bond_order": 0.43, "charge": -0.61, "hydrogen_bonds_accepted": 1, "angle_from_the_leaving_atom": 93}, {"atoms": "Si2–F3", "group": "F", "length_ang": 1.828, "bond_order": 0.39, "charge": -0.6, "hydrogen_bonds_accepted": 1, "angle_from_the_leaving_atom": 88}, {"atoms": "Si2–Si4", "group": "SiH₃", "length_ang": 2.349, "bond_order": 0.94, "charge": 0.35, "angle_from_the_leaving_atom": 126}, {"atoms": "Si2–F6", "group": "F", "length_ang": 1.666, "bond_order": 0.57, "charge": -0.58, "hydrogen_bonds_accepted": 1, "angle_from_the_leaving_atom": 118}]}, {"point": "saddle 2", "what": "Between the two ends of its descents, Si2–Si5 breaks and H17 moves from O10 to Si5.", "unstable_mode_per_cm": "114i", "that_mode_mostly_changes": ["Si2–Si5", "Si5–H17"], "free_energy_at_25_C_kJ_per_mol": {"ωB97M-V": 107.1, "PBE0-D3(BJ)": 114.3, "r²SCAN-D4": 107.7, "LC-ωPBE-D3(BJ)": 125.5, "CCSD(T)": 119.3, "ωB97M-V in C-PCM": 141.4}, "energy_without_thermal_terms_by_ωB97M-V_kJ_per_mol": 38.0, "centre": "Si2", "centre's_charge": 1.54, "centre's_neighbours": [{"atoms": "Si2–Si5", "group": "SiH₃, which leaves", "length_ang": 2.994, "bond_order": 0.34, "charge": -0.14}, {"atoms": "Si2–F1", "group": "F", "length_ang": 1.622, "bond_order": 0.61, "charge": -0.58, "hydrogen_bonds_accepted": 0, "angle_from_the_leaving_atom": 88}, {"atoms": "Si2–F3", "group": "F", "length_ang": 1.653, "bond_order": 0.56, "charge": -0.61, "hydrogen_bonds_accepted": 0, "angle_from_the_leaving_atom": 171}, {"atoms": "Si2–Si4", "group": "SiH₃", "length_ang": 2.33, "bond_order": 0.93, "charge": 0.33, "angle_from_the_leaving_atom": 82}, {"atoms": "Si2–F6", "group": "F", "length_ang": 1.624, "bond_order": 0.61, "charge": -0.58, "hydrogen_bonds_accepted": 0, "angle_from_the_leaving_atom": 75}], "other_changing_bonds": [{"atoms": "Si5–H17", "length_ang": 2.32, "bond_order": 0.12}]}, {"point": "the products' complex", "molecules": "Si₂H₃F₃ + SiH₄ + H₃O⁺ + 3 H₂O", "free_energy_at_25_C_kJ_per_mol": {"ωB97M-V": -102.2, "PBE0-D3(BJ)": -71.7, "r²SCAN-D4": -88.4, "LC-ωPBE-D3(BJ)": -82.9, "CCSD(T)": -98.8, "ωB97M-V in C-PCM": -97.5}, "energy_without_thermal_terms_by_ωB97M-V_kJ_per_mol": -155.3, "centre": "Si2", "centre's_charge": 1.66, "centre's_neighbours": [{"atoms": "Si2–Si5", "group": "SiH₄, which leaves", "length_ang": 4.046, "bond_order": 0, "charge": 0.59}, {"atoms": "Si2–F1", "group": "F", "length_ang": 1.61, "bond_order": 0.63, "charge": -0.58, "hydrogen_bonds_accepted": 0}, {"atoms": "Si2–F3", "group": "F", "length_ang": 1.604, "bond_order": 0.65, "charge": -0.57, "hydrogen_bonds_accepted": 0}, {"atoms": "Si2–Si4", "group": "SiH₃", "length_ang": 2.331, "bond_order": 0.93, "charge": 0.35}, {"atoms": "Si2–F6", "group": "F", "length_ang": 1.604, "bond_order": 0.64, "charge": -0.57, "hydrogen_bonds_accepted": 0}], "imaginary_modes_counted_as_real_per_cm": ["33i"]}], "barrier": {"at_25_C_kJ_per_mol": {"ωB97M-V": 107.1, "PBE0-D3(BJ)": 114.3, "r²SCAN-D4": 107.7, "LC-ωPBE-D3(BJ)": 125.5, "CCSD(T)": 119.3, "ωB97M-V in C-PCM": 141.4}, "range_over_the_methods_kJ_per_mol": 34.3, "that_range_as_percent_of_ωB97M-V's_barrier": 32, "by_ωB97M-V_it_runs": "from the separate reactants to saddle 2", "its_parts_by_ωB97M-V_kJ_per_mol": {"energy_in_a_vacuum": 230.6, "the_continuum": -192.6, "zero_point_energy": 15.6, "thermal_enthalpy": 0.5, "minus_T_times_entropy": 53.1}, "the_same_rise_by_the_structures'_B3LYP-D4_kJ_per_mol": 132.3}, "rates": [{"celsius": 25, "barrier_by_ωB97M-V_kJ_per_mol": 107.1, "log10_of_the_rate_per_second_with_1_mol_per_L_of_etchant_with_its_parts_together": {"ωB97M-V": -6.0, "PBE0-D3(BJ)": -7.2, "r²SCAN-D4": -6.1, "LC-ωPBE-D3(BJ)": -9.2, "CCSD(T)": -8.1, "ωB97M-V in C-PCM": -12.0}}, {"celsius": 80, "barrier_by_ωB97M-V_kJ_per_mol": 117.1, "log10_of_the_rate_per_second_with_1_mol_per_L_of_etchant_with_its_parts_together": {"ωB97M-V": -4.5, "PBE0-D3(BJ)": -5.5, "r²SCAN-D4": -4.5, "LC-ωPBE-D3(BJ)": -7.2, "CCSD(T)": -6.3, "ωB97M-V in C-PCM": -9.5}}], "another_path": {"mechanism": "direct: no adduct of the new group was found to lie on the path", "points": ["the reactants' complex", {"point": "saddle 3", "what": "Between the two ends of its descents, Si2–F6 forms, Si2–Si5 breaks and H17 moves from O8 to Si5.", "unstable_mode_per_cm": "69i", "that_mode_mostly_changes": ["Si2–Si5"], "free_energy_at_25_C_kJ_per_mol": {"ωB97M-V": 115.0, "PBE0-D3(BJ)": 122.0, "r²SCAN-D4": 115.8, "LC-ωPBE-D3(BJ)": 136.9, "CCSD(T)": 127.8, "ωB97M-V in C-PCM": 139.1}, "energy_without_thermal_terms_by_ωB97M-V_kJ_per_mol": 58.5, "centre": "Si2", "centre's_charge": 1.62, "centre's_neighbours": [{"atoms": "Si2–Si5", "group": "SiH₃, which leaves", "length_ang": 3.54, "bond_order": 0.13, "charge": -0.24}, {"atoms": "Si2–F1", "group": "F", "length_ang": 1.62, "bond_order": 0.62, "charge": -0.59, "hydrogen_bonds_accepted": 0, "angle_from_the_leaving_atom": 178}, {"atoms": "Si2–F3", "group": "F", "length_ang": 1.603, "bond_order": 0.65, "charge": -0.57, "hydrogen_bonds_accepted": 0, "angle_from_the_leaving_atom": 79}, {"atoms": "Si2–Si4", "group": "SiH₃", "length_ang": 2.328, "bond_order": 0.94, "charge": 0.36, "angle_from_the_leaving_atom": 71}, {"atoms": "Si2–F6", "group": "F", "length_ang": 1.623, "bond_order": 0.6, "charge": -0.56, "hydrogen_bonds_accepted": 1, "angle_from_the_leaving_atom": 82}]}, "the products' complex"], "barrier_at_25_C_kJ_per_mol": {"ωB97M-V": 115.0, "PBE0-D3(BJ)": 122.0, "r²SCAN-D4": 115.8, "LC-ωPBE-D3(BJ)": 136.9, "CCSD(T)": 127.8, "ωB97M-V in C-PCM": 139.1}}, "net_reaction": {"about": "That bond's reaction with the neutral reagent, between separate molecules in the continuum with no explicit water, each at 1 mol/L but for water, which is pure. Against eight measured equilibria, ωB97M-V's net reactions are 28 kJ/mol (109%) too favourable for the four in which HF replaces a borate's OH, and 6 (47%) off on average for the rest. Against the NBS tables (Wagman et al., J. Phys. Chem. Ref. Data 11, Suppl. 2, 1982), ωB97M-V in SMD hydrates a lone HF 14 kJ/mol (43%) too weakly, and a water 4 kJ/mol (16%) too strongly, which by itself makes the side with HF too high.", "smiles": "F + F[Si](F)([SiH3])[SiH3] >> F[Si](F)(F)[SiH3] + [SiH4]", "free_energy_at_25_C_kJ_per_mol": {"ωB97M-V": -158.3, "PBE0-D3(BJ)": -135.7, "r²SCAN-D4": -154.2, "LC-ωPBE-D3(BJ)": -142.3, "CCSD(T)": -155.2, "ωB97M-V in C-PCM": -159.9}, "energy_without_thermal_terms_by_ωB97M-V_kJ_per_mol": -152.3}, "other_saddles_or_held_points": {"about": "These are the structures' own B3LYP-D4 energies, with no thermal terms, above the reactants' complex. None is on the paths above.", "list": [{"between": ["the products' complex", "an intermediate with the bond broken and a new group on the centre"], "is_a_saddle": true, "energy_kJ_per_mol": 92.4, "changing_bonds_ang": ["Si–H 2.05", "O–H 1.06", "O–H 1.45", "O–H 1.10", "O–H 1.46", "O–H 1.06"]}]}, "starts_in_the_search": 7853, "series": ["Si–SiH₃, with F or SiH₃ on the centre, in which what changes is the number of SiH₃ groups on the centre", "Si(SiH₃)–SiH₃, with H or F on the centre, in which what changes is the number of F groups on the centre", "Si(SiH₃)–SiH₃, with OH or F on the centre, in which what changes is the number of F groups on the centre", "MF₂ with two M′H₃ groups, one of which leaves, in which what changes is the elements M and M′", "Si(SiH₃)F₂–SiH₃ with each etchant"], "structures_ang": {"the separate cluster": ["F 0.910 0.989 1.767", "Si 0.670 0.075 0.439", "F 2.112 -0.649 0.212", "Si 0.292 1.518 -1.384", "Si -0.909 -1.588 0.980", "H 1.452 2.432 -1.536", "H -0.944 2.298 -1.127", "H 0.124 0.700 -2.611", "H -2.196 -0.929 1.316", "H -0.420 -2.374 2.141", "H -1.090 -2.474 -0.197"], "the reactants' complex": ["F 3.724 -0.202 2.027", "Si 2.466 0.268 1.083", "F 1.956 1.594 1.887", "Si 0.848 -1.435 1.268", "Si 3.391 0.880 -0.993", "F 0.464 1.076 -0.506", "O -2.430 -1.572 -1.139", "O -0.595 -0.480 -2.352", "O -1.353 1.999 0.661", "O -3.026 -0.088 0.927", "H 0.620 -2.053 -0.061", "H 1.330 -2.482 2.207", "H -0.423 -0.874 1.784", "H 3.128 2.314 -1.267", "H 2.800 0.044 -2.066", "H 4.861 0.657 -0.972", "H -0.392 1.532 0.068", "H -2.669 -1.017 -0.323", "H -2.114 -2.437 -0.821", "H -1.617 -1.083 -1.685", "H -0.931 0.065 -3.083", "H -0.152 0.144 -1.722", "H -2.007 1.261 0.815", "H -1.072 2.309 1.539", "H -2.835 -0.558 1.758", "H -3.971 0.137 0.967"], "saddle 1": ["F -1.687 1.312 -0.097", "Si -1.425 0.969 1.496", "F -1.663 2.515 2.063", "Si -3.208 -0.224 2.439", "Si 0.838 0.591 1.970", "F -1.118 -1.143 0.693", "O 2.542 -1.513 -1.177", "O -0.253 0.869 -2.422", "O 2.255 0.902 -2.015", "O -0.161 -1.632 -1.404", "H -4.061 0.658 3.282", "H -2.683 -1.317 3.295", "H -4.054 -0.806 1.365", "H 0.966 -0.573 2.884", "H 1.581 0.310 0.718", "H 1.456 1.772 2.631", "H 1.236 0.968 -2.187", "H 3.104 -2.097 -1.715", "H 0.823 -1.722 -1.289", "H 2.876 -1.582 -0.267", "H -0.277 -0.807 -1.944", "H -0.599 1.218 -3.260", "H 2.483 1.529 -1.303", "H 2.443 -0.046 -1.667", "H -0.619 -1.404 -0.385", "H -0.795 1.253 -1.704"], "intermediate 1": ["F 1.990 1.081 0.093", "Si 0.357 1.200 -0.605", "F -1.371 1.287 -1.194", "Si 0.682 3.368 -1.447", "Si 0.599 -0.799 -1.824", "F -0.252 1.106 0.943", "O -1.718 -1.098 1.630", "O -3.084 -0.394 -0.386", "O 2.521 -0.830 1.737", "O 0.699 -2.481 1.639", "H 0.411 3.378 -2.911", "H 2.058 3.886 -1.227", "H -0.279 4.305 -0.803", "H 0.567 -0.476 -3.278", "H -0.531 -1.727 -1.548", "H 1.871 -1.514 -1.540", "H -1.255 -0.243 1.742", "H -2.596 -0.773 0.453", "H -0.198 -2.072 1.586", "H -2.222 -1.244 2.449", "H -3.184 -1.115 -1.037", "H -2.454 0.300 -0.781", "H 2.342 -0.057 1.120", "H 2.569 -0.477 2.644", "H 0.781 -3.064 0.867", "H 1.698 -1.547 1.680"], "saddle 2": ["F 0.724 0.777 -1.113", "Si 1.955 -0.279 -1.122", "F 2.000 -0.475 -2.763", "Si 1.757 -2.483 -0.391", "Si 2.301 0.240 1.806", "F 3.359 0.528 -1.001", "O -2.502 1.349 -1.558", "O -1.646 2.386 0.642", "O -2.078 -1.088 -0.845", "O -0.927 -0.045 1.268", "H 0.506 -2.575 0.400", "H 1.709 -3.485 -1.495", "H 2.924 -2.773 0.474", "H 1.689 -0.004 3.170", "H 2.645 1.707 1.907", "H 3.650 -0.406 1.982", "H 0.083 -0.095 1.216", "H -3.442 1.540 -1.735", "H -2.401 0.350 -1.350", "H -2.294 2.830 1.215", "H -0.904 3.009 0.539", "H -2.215 1.856 -0.717", "H -2.861 -1.639 -0.670", "H -1.529 -1.593 -1.470", "H -1.319 -0.560 0.489", "H -1.184 0.927 1.122"], "the products' complex": ["F 3.230 -0.632 -0.989", "Si 1.652 -0.403 -1.214", "F 1.267 -1.560 -2.256", "Si 1.186 1.773 -1.908", "Si 2.124 1.552 2.296", "F 1.013 -0.837 0.192", "O -1.627 -2.689 -0.580", "O -1.864 -1.413 1.844", "O -1.237 -0.147 -1.492", "O -1.904 0.824 0.745", "H 2.472 2.501 -2.026", "H 0.508 1.706 -3.221", "H 0.326 2.407 -0.886", "H 2.720 2.620 3.136", "H 2.700 1.635 0.931", "H 2.425 0.224 2.880", "H 0.656 1.748 2.217", "H -2.384 -3.219 -0.876", "H -0.854 -3.266 -0.691", "H -1.809 -1.994 1.045", "H -1.909 -0.085 1.294", "H -2.689 -1.654 2.295", "H -1.733 0.092 -2.290", "H -1.434 -1.101 -1.313", "H -1.650 0.535 -0.220", "H -1.183 1.383 1.088"], "saddle 3": ["F -2.072 -1.719 3.066", "Si -0.957 -0.835 2.292", "F -1.218 0.609 2.937", "Si 1.094 -1.906 2.551", "Si 1.554 1.102 0.718", "F -1.585 -0.828 0.796", "O -0.838 -1.983 -1.578", "O -1.512 2.105 0.026", "O 0.528 -0.115 -2.500", "O -1.399 1.719 -2.384", "H 1.906 -1.129 3.513", "H 1.751 -2.020 1.231", "H 0.814 -3.258 3.100", "H 2.158 0.494 -0.554", "H 2.702 0.747 1.640", "H 1.955 2.543 0.434", "H -0.677 1.697 0.410", "H -1.159 -1.646 -0.709", "H -0.300 -2.779 -1.404", "H -0.218 -1.230 -2.001", "H -1.454 1.935 -1.290", "H -1.464 3.050 0.247", "H 1.209 0.127 -1.827", "H 1.002 -0.291 -3.331", "H -1.172 2.539 -2.859", "H -0.646 1.072 -2.525"]}, "run_times": ["search by a learned potential (OrbMol-v2) plus a model of solvation (26 atoms): 745 s on 32 vCPUs (AMD EPYC).", "convergence of saddles, with the descents to their ends, by B3LYP-D4 in C-PCM water, in PySCF, 10 runs (26 atoms): 118 to 1,711 s each on 8 vCPUs (AMD EPYC, Intel Xeon).", "relaxation of the lowest candidates by B3LYP-D4 in C-PCM water, in PySCF, 5 runs (26 atoms): 59 to 455 s each on 8 vCPUs (AMD EPYC).", "vibrations by B3LYP-D4 in C-PCM water, in PySCF, 6 runs (26 atoms): 639 to 834 s each on 16 vCPUs (AMD EPYC, Intel Xeon).", "search by a learned potential (OrbMol-v2) plus a model of solvation, 2 runs (11 to 15 atoms): 17 to 392 s each on 16 vCPUs (AMD EPYC).", "relaxation of the lowest candidates by B3LYP-D4 in C-PCM water, in PySCF, 5 runs (2 to 15 atoms): 12 to 165 s each on 4 vCPUs (AMD EPYC, Intel Xeon).", "vibrations by B3LYP-D4 in C-PCM water, in PySCF, 5 runs (2 to 15 atoms): 7 to 311 s each on 4 vCPUs (AMD EPYC, Intel Xeon).", "search by a learned potential (OrbMol-v2) plus a model of solvation, 3 runs (2 to 8 atoms): 11 to 22 s each on 4 vCPUs (AMD EPYC).", "def2-TZVPD single points in PySCF, in four functionals in SMD water, and in ωB97M-V also in C-PCM and a vacuum, 11 runs (2 to 26 atoms): 11 to 884 s each on 4 vCPUs (AMD EPYC)."]}